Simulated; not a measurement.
{"material": "amorphous SiO₂/largely crystalline HfO₂ with an oxide layer of 50% La and 50% Zr, at 3.6×10¹⁴ cations/cm²", "family": "thinner and thicker dipole layers between amorphous silica and largely crystalline hafnia", "design": {"dopant": "La", "codopant": "Zr", "share": 50, "cations": 4}, "added_cations_1e14_per_cm2": {"La": 1.81, "Zr": 1.81}, "method": "Learned potentials made this structure. NEP89 quenched the two films, and PET-MAD relaxed them, and then, with every mass set to 25 u, melted the middle of the stack at 5000 K, held it at 3200 K for 4.5 ps, cooled it to 1400 K in 9 ps and then to 100 K, and relaxed it. r²SCAN at 500 eV (PAW, Γ point, dipole correction) then relaxed it for up to 12 steps, towards 0.12 eV/Å. Atoms tagged 0 stayed where the potentials put them, and those tagged 2 moved as one body. The undoped stacks' and crystalline oxides' values were calculated beforehand in the DFT code, with the same PAW files. A threshold shift is the vacuum step of a blank, which is the same stack with a layer of HfO₂, less this stack's. The blank's layer has as many cations as this one. What HSE06 adds to the blank is taken from a blank with eight. No cell was tested for whether bonds still join the silica to the hafnia.", "check_against_measurements": "At this dose the method failed its check. With La, Al and Y, mean shifts from the blank were 0.165 V off, where predicting no shift gives 0.166, though the three came out in the measured order. From the stack with no layer, which wasn't the check's zero, they were 0.05 V off. The measured values were interpolated or scaled from other doses, and the other elements and quantities are unchecked at this one. Measured with La alone, in other stacks: −55 mV for each 10¹⁴/cm² (Suarez-Segovia et al., IEEE Electron Device Letters), and −0.35 V from a cap of unknown dose (Sato et al., VLSI Symposium 2008). No measured shift was compared for Zr.", "limits": "There is no silicon channel, gate metal or fixed charge, and the layer was put at the interface by hand. The potentials have no explicit long-range electrostatics. PET-MAD's energies favour large dipoles more than r²SCAN's do, so it probably exaggerates differences between layers. The slab's free faces can set its gap. The melt's height is fixed by an assumed volume for each oxide, which the added thickness mostly repeats.", "note": "This is one small glass. Its step scatters from glass to glass by 0.6 to 1.2 V, depending on the layer, so only the mean of many is a prediction. A state's shares are as the DFT code divides it among the atoms, and another division would give other shares.", "zero_of_the_shifts": "The blank only adds HfO₂ to HfO₂, which should shift nothing, yet its vacuum step lies 0.21 ± 0.05 V from that of the stack with no layer, for an unknown cause. So the zero of these shifts is unsure by about that much, and those from the blank were mostly more negative than the measured ones.", "threshold_shift_of_all_cells_V": {"mean": -0.257, "standard_error": 0.071, "cells": 127, "mean_from_the_stack_with_no_layer": -0.046}, "r2SCAN": {"vacuum_step_hafnia_less_silica_eV": -0.618, "slab_gap_eV": 3.868, "highest_filled_state_shares": {"O": 0.95, "Si": 0.0, "Hf": 0.04, "Zr": 0.0, "La": 0.0}, "lowest_empty_state_shares": {"O": 0.35, "Si": 0.03, "Hf": 0.01, "Zr": 0.61, "La": 0.0}, "threshold_shift_V": -0.997, "largest_force_left_eV_per_angstrom": 0.329, "dopants": {"La": {"effective_coordination_number": 4.93, "oxygen_bond_angstrom": 2.396, "share_of_its_oxygens_on_Si": 0.5, "share_of_its_oxygens_on_Hf": 0.6}, "Zr": {"effective_coordination_number": 4.96, "oxygen_bond_angstrom": 2.053, "share_of_its_oxygens_on_Si": 0.3, "share_of_its_oxygens_on_Hf": 0.7}}, "Si_O_Si_bridges": 41, "oxygens_on_one_Si": 14, "O_O_bonds": 0}, "structure_from_the_learned_potentials": {"cell_angstrom": [10.5, 10.5, 28.0], "elements": "O O Si O O O O Si O O O Si O O O Si O Si Si O O O O O O O Si O Si Si O O O Si O O Si O Si O Si O O O O Si O O Si O Si O O O O Si O O Si O O Si Si O O Si Si O Si Si O O O O Hf O O O O O O O O O Hf Hf O Hf Hf O O Hf O Hf O O O Hf O Hf Hf O O O O O O Hf Hf O O O Hf Hf O O Hf O Hf O O Hf O O O Hf O O O O Hf Hf O Hf O O O Hf O O O O Hf Hf O O O Zr Zr La La O O O O", "tags": "10001001100001100100101100100110101011111001100111110011100001001111001122121112221222121112211211212121222122111212121122221221111222112111212111111111111", "positions_angstrom": [[4.154, 9.691, 10.548], [10.329, 9.98, 5.506], [3.38, 1.358, 6.209], [6.757, 5.049, 8.403], [0.367, 9.16, 10.153], [6.169, 8.656, 5.706], [4.841, 9.188, 7.888], [7.674, 8.853, 14.283], [8.667, 7.706, 10.426], [3.032, 5.545, 5.281], [8.821, 7.913, 5.582], [7.364, 7.682, 6.249], [7.902, 3.769, 6.434], [9.966, 3.5, 13.302], [3.624, 1.726, 10.557], [0.332, 0.782, 6.324], [10.494, 8.426, 7.614], [4.365, 2.003, 9.145], [10.331, 9.633, 8.703], [9.469, 2.91, 8.43], [9.401, 4.598, 10.495], [4.723, 3.605, 9.03], [7.421, 10.308, 13.718], [5.605, 0.873, 9.126], [10.488, 4.592, 6.726], [1.016, 7.548, 5.315], [8.876, 3.143, 9.951], [3.54, 8.05, 5.943], [9.413, 3.357, 6.869], [6.572, 1.156, 13.351], [0.571, 6.602, 10.65], [0.295, 0.471, 7.928], [9.484, 2.068, 10.995], [10.304, 8.426, 5.984], [6.295, 5.628, 15.172], [1.853, 0.997, 5.889], [10.263, 7.923, 11.062], [6.004, 5.429, 10.808], [4.024, 0.506, 11.605], [7.763, 2.17, 12.908], [1.02, 4.044, 13.341], [9.912, 2.078, 6.002], [6.963, 6.157, 5.946], [7.238, 3.156, 10.029], [1.12, 4.559, 9.206], [3.625, 4.202, 6.047], [1.872, 6.428, 7.446], [2.979, 0.251, 12.751], [7.894, 8.522, 9.23], [9.105, 8.665, 15.069], [6.122, 4.284, 9.658], [8.25, 1.994, 16.896], [3.558, 1.579, 7.816], [3.666, 2.724, 5.357], [1.959, 3.017, 14.135], [5.203, 9.814, 9.329], [7.512, 7.79, 13.036], [4.324, 0.111, 5.742], [2.386, 6.914, 5.963], [5.187, 4.408, 6.414], [7.48, 7.823, 7.849], [7.791, 5.846, 15.741], [4.714, 9.126, 6.287], [2.556, 3.998, 7.27], [8.708, 9.86, 8.924], [0.48, 4.998, 10.6], [9.373, 2.103, 12.659], [1.34, 4.264, 11.74], [6.7, 4.818, 6.792], [1.29, 4.928, 7.682], [6.31, 8.507, 15.22], [6.425, 8.803, 9.972], [6.234, 5.69, 22.655], [0.984, 8.444, 20.894], [4.512, 5.794, 18.534], [0.976, 5.716, 20.703], [10.377, 8.074, 12.646], [4.206, 4.518, 17.005], [5.767, 1.759, 14.571], [4.488, 8.445, 20.882], [4.486, 0.47, 20.698], [6.234, 0.439, 22.65], [8.173, 4.66, 16.838], [2.732, 5.691, 22.649], [9.737, 9.563, 21.192], [7.982, 1.726, 22.287], [9.711, 7.099, 18.623], [7.983, 6.975, 22.285], [0.986, 0.629, 18.586], [0.907, 1.982, 16.93], [2.6, 7.041, 18.421], [4.484, 1.728, 22.281], [4.483, 3.194, 20.892], [4.384, 0.715, 18.535], [6.245, 4.618, 18.975], [9.734, 8.128, 22.719], [0.63, 7.317, 16.404], [7.92, 0.775, 18.547], [6.232, 8.131, 22.706], [4.821, 7.196, 14.867], [4.484, 6.98, 22.276], [6.269, 7.127, 18.896], [6.232, 2.88, 22.716], [6.138, 1.755, 18.445], [0.98, 3.191, 20.891], [9.731, 5.686, 22.655], [7.99, 8.44, 20.894], [6.212, 8.579, 17.496], [9.729, 4.31, 21.184], [9.73, 2.878, 22.712], [3.088, 8.131, 15.147], [9.754, 1.842, 18.94], [9.696, 8.622, 17.237], [2.73, 4.312, 21.184], [9.819, 9.795, 18.965], [2.737, 8.13, 22.706], [0.042, 7.072, 14.435], [9.737, 0.438, 22.664], [9.766, 3.169, 17.448], [2.707, 4.602, 19.078], [2.731, 2.88, 22.712], [2.737, 9.563, 21.181], [7.989, 0.464, 20.707], [4.485, 5.715, 20.699], [9.632, 4.549, 19.041], [0.982, 1.727, 22.284], [2.738, 0.439, 22.648], [4.47, 9.676, 17.165], [2.661, 9.803, 18.975], [6.206, 9.845, 19.088], [7.895, 5.858, 18.654], [6.234, 4.312, 21.186], [7.98, 3.187, 20.892], [0.981, 6.977, 22.283], [3.947, 1.838, 16.82], [7.923, 9.717, 17.215], [7.981, 5.715, 20.703], [0.907, 5.924, 18.541], [4.694, 7.158, 16.946], [0.9, 4.531, 17.123], [0.979, 0.468, 20.703], [2.64, 1.88, 18.955], [6.24, 9.563, 21.181], [2.733, 8.541, 17.104], [10.218, 0.918, 13.319], [8.954, 5.958, 14.665], [1.127, 5.54, 13.964], [2.626, 3.255, 17.427], [6.264, 7.218, 11.645], [6.039, 3.012, 16.372], [1.635, 0.814, 14.44], [4.815, 7.168, 12.853], [5.558, 0.759, 12.124], [1.01, 9.774, 16.936], [7.832, 7.095, 16.857]]}, "structure_after_r2SCAN": {"cell_angstrom": [10.5, 10.5, 28.0], "elements": "O O Si O O O O Si O O O Si O O O Si O Si Si O O O O O O O Si O Si Si O O O Si O O Si O Si O Si O O O O Si O O Si O Si O O O O Si O O Si O O Si Si O O Si Si O Si Si O O O O Hf O O O O O O O O O Hf Hf O Hf Hf O O Hf O Hf O O O Hf O Hf Hf O O O O O O Hf Hf O O O Hf Hf O O Hf O Hf O O Hf O O O Hf O O O O Hf Hf O Hf O O O Hf O O O O Hf Hf O O O Zr Zr La La O O O O", "tags": "10001001100001100100101100100110101011111001100111110011100001001111001122121112221222121112211211212121222122111212121122221221111222112111212111111111111", "positions_angstrom": [[4.119, 9.533, 10.449], [10.329, 9.98, 5.506], [3.38, 1.358, 6.209], [6.757, 5.049, 8.403], [0.362, 9.14, 10.154], [6.169, 8.656, 5.706], [4.841, 9.188, 7.888], [6.561, 8.95, 14.116], [8.704, 7.626, 10.257], [3.032, 5.545, 5.281], [8.821, 7.913, 5.582], [7.364, 7.682, 6.249], [7.902, 3.769, 6.434], [9.468, 3.497, 13.173], [3.436, 1.627, 10.421], [0.332, 0.782, 6.324], [10.494, 8.426, 7.614], [4.329, 2.027, 9.136], [10.331, 9.633, 8.703], [9.469, 2.91, 8.43], [9.39, 4.628, 10.436], [4.723, 3.605, 9.03], [6.61, 10.533, 14.049], [5.586, 0.927, 9.146], [10.488, 4.592, 6.726], [1.016, 7.548, 5.315], [8.809, 3.194, 9.925], [3.54, 8.05, 5.943], [9.413, 3.357, 6.869], [6.087, 1.317, 13.206], [0.582, 6.608, 10.807], [0.295, 0.471, 7.928], [9.314, 2.036, 10.923], [10.304, 8.426, 5.984], [5.08, 5.743, 14.652], [1.853, 0.997, 5.889], [10.156, 7.907, 11.018], [5.65, 5.607, 10.66], [3.79, 0.41, 11.466], [7.429, 2.045, 12.716], [0.468, 4.084, 13.406], [9.912, 2.078, 6.002], [6.963, 6.157, 5.946], [7.177, 3.306, 10.101], [1.16, 4.632, 9.244], [3.625, 4.202, 6.047], [1.872, 6.428, 7.446], [2.715, 0.122, 12.56], [7.884, 8.528, 9.219], [7.988, 8.52, 14.801], [6.043, 4.388, 9.667], [6.899, 1.959, 16.481], [3.558, 1.579, 7.816], [3.666, 2.724, 5.357], [1.258, 3.131, 14.448], [5.239, 9.864, 9.283], [6.43, 8.157, 12.683], [4.324, 0.111, 5.742], [2.386, 6.914, 5.963], [5.187, 4.408, 6.414], [7.48, 7.823, 7.849], [6.575, 5.852, 15.251], [4.714, 9.126, 6.287], [2.556, 3.998, 7.27], [8.709, 9.87, 8.905], [0.455, 5.011, 10.643], [9.037, 2.04, 12.556], [1.134, 4.223, 11.882], [6.7, 4.818, 6.792], [1.29, 4.928, 7.682], [5.067, 8.552, 14.815], [6.426, 8.892, 9.903], [4.867, 5.651, 22.193], [-0.383, 8.405, 20.432], [3.154, 5.756, 18.093], [-0.391, 5.678, 20.241], [9.877, 8.105, 12.576], [2.889, 4.506, 16.548], [5.093, 2.252, 13.999], [3.121, 8.407, 20.42], [3.12, 0.432, 20.236], [4.867, 0.401, 22.188], [6.863, 4.628, 16.338], [1.365, 5.653, 22.187], [8.37, 9.525, 20.73], [6.615, 1.688, 21.825], [8.373, 7.042, 18.238], [6.616, 6.937, 21.822], [-0.338, 0.638, 18.132], [-0.443, 1.935, 16.492], [1.337, 6.99, 18.112], [3.117, 1.69, 21.819], [3.116, 3.156, 20.43], [3.059, 0.68, 18.08], [4.911, 4.564, 18.49], [8.367, 8.09, 22.257], [-0.506, 7.242, 16.218], [6.588, 0.739, 18.104], [4.865, 8.093, 22.244], [3.536, 7.274, 14.431], [3.117, 6.942, 21.814], [4.928, 7.075, 18.444], [4.865, 2.842, 22.254], [4.793, 1.72, 18.022], [-0.387, 3.153, 20.429], [8.364, 5.648, 22.193], [6.623, 8.402, 20.432], [4.891, 8.535, 17.071], [8.362, 4.272, 20.722], [8.364, 2.84, 22.25], [1.81, 8.301, 14.738], [8.418, 1.812, 18.497], [8.411, 8.581, 16.909], [1.363, 4.273, 20.722], [8.468, 9.788, 18.551], [1.37, 8.092, 22.244], [-0.981, 7.027, 14.228], [8.37, 0.4, 22.202], [8.443, 3.112, 16.98], [1.332, 4.533, 18.574], [1.364, 2.842, 22.25], [1.37, 9.525, 20.719], [6.622, 0.426, 20.244], [3.118, 5.677, 20.237], [8.289, 4.498, 18.567], [-0.385, 1.689, 21.822], [1.371, 0.401, 22.186], [3.153, 9.646, 16.714], [1.347, 9.758, 18.537], [4.857, 9.811, 18.635], [6.568, 5.805, 18.189], [4.867, 4.274, 20.724], [6.613, 3.149, 20.43], [-0.386, 6.939, 21.821], [2.658, 1.716, 16.262], [6.62, 9.645, 16.811], [6.614, 5.676, 20.241], [-0.395, 5.861, 18.083], [3.338, 7.125, 16.486], [-0.453, 4.499, 16.63], [-0.388, 0.43, 20.241], [1.338, 1.847, 18.391], [4.873, 9.525, 20.719], [1.415, 8.473, 16.78], [9.895, 0.902, 13.267], [7.839, 5.947, 14.265], [0.337, 5.609, 13.927], [1.293, 3.234, 16.79], [5.219, 7.454, 11.354], [4.76, 3.091, 16.041], [1.34, 0.6, 14.311], [3.694, 7.206, 12.44], [5.316, 0.658, 11.93], [-0.283, 9.725, 16.56], [6.545, 7.055, 16.422]]}, "run_times": ["melt and quench of 2 cells with the learned potential PET-MAD, 64 runs (155 atoms): 3,767 to 5,596 s each on 4 vCPUs (AMD EPYC, Intel Xeon).", "r²SCAN relaxation, 128 runs (155 atoms): 109 to 782 s each on 16 vCPUs (AMD EPYC, Intel Xeon).", "HSE06 single point, 3 runs (155 atoms): 532 to 714 s each on 16 vCPUs (AMD EPYC, Intel Xeon)."]}